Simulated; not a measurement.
{"formula": "SiC", "space_group": "R3m", "property": "spin–orbit splittings at the band edges", "method": {"name": "r²SCAN with spin–orbit coupling", "program": "dft", "known_error": "In our tests on 11 semiconductors with no atom heavier than tellurium, r²SCAN's split-off energies were typically 5% under the measured ones (in Carrier and Wei, arXiv:cond-mat/0403409), while its gaps are usually too narrow, and its spin splittings have had only one test against measurement (Sakano et al., arXiv:1205.3005)."}, "notes": ["The bands, and so the gap, were made self-consistent with spin–orbit coupling, with no atom moved.", "Coordinates of k are in the reciprocal axes of the conventional cell.", "The remaining notes are on the crystal's structure and ground state.", "The gap in r²SCAN is typically 20 to 30% too narrow, by our tests."], "caution": "The crystal's structure or ground state is in some doubt; see the notes after the results.", "values": {"r²SCAN_gap_without_the_coupling_eV": 2.36, "r²SCAN_gap_with_the_coupling_eV": 2.35, "valence_top_at": "Γ", "conduction_bottom_at": "zone-boundary point k = (0.5, 0, 0.5)", "valence_spin_splitting_meV": 0, "valence_spin_splitting_coefficient_α_eV_Å": "under 0.05", "conduction_spin_splitting_meV": 0, "conduction_spin_splitting_coefficient_α_eV_Å": "under 0.05"}, "measured": ["Measured on SiC (4H, P63mc): band gap 3.3 eV.", "Measured on SiC (6H, P63mc): band gap 3.03 eV (0 K, indirect).", "Measured on SiC (6H, P63mc): band gap 2.86 eV (300 K)."], "structure": {"cell": {"a": 3.078, "c": 128.413}, "sites": [["Si", "3a", 0, 0, 0], ["Si", "3a", 0, 0, 0.0392], ["Si", "3a", 0, 0, 0.0785], ["Si", "3a", 0, 0, 0.1569], ["Si", "3a", 0, 0, 0.1961], ["Si", "3a", 0, 0, 0.2745], ["Si", "3a", 0, 0, 0.3137], ["Si", "3a", 0, 0, 0.3922], ["Si", "3a", 0, 0, 0.451], ["Si", "3a", 0, 0, 0.5098], ["Si", "3a", 0, 0, 0.5686], ["Si", "3a", 0, 0, 0.6275], ["Si", "3a", 0, 0, 0.6863], ["Si", "3a", 0, 0, 0.7647], ["Si", "3a", 0, 0, 0.804], ["Si", "3a", 0, 0, 0.8824], ["Si", "3a", 0, 0, 0.9216], ["C", "3a", 0, 0, 0.0147], ["C", "3a", 0, 0, 0.0539], ["C", "3a", 0, 0, 0.0932], ["C", "3a", 0, 0, 0.1716], ["C", "3a", 0, 0, 0.2108], ["C", "3a", 0, 0, 0.2892], ["C", "3a", 0, 0, 0.3285], ["C", "3a", 0, 0, 0.4069], ["C", "3a", 0, 0, 0.4658], ["C", "3a", 0, 0, 0.5246], ["C", "3a", 0, 0, 0.5834], ["C", "3a", 0, 0, 0.6422], ["C", "3a", 0, 0, 0.701], ["C", "3a", 0, 0, 0.7794], ["C", "3a", 0, 0, 0.8187], ["C", "3a", 0, 0, 0.8971], ["C", "3a", 0, 0, 0.9363]], "relaxed_in": "r²SCAN", "starting_structure": "a calculated one from the Materials Project"}, "ground_state": {"method": "r²SCAN", "program": "dft", "energy_above_hull_meV_per_atom": 0, "magnetic_order": "none"}, "notes_on_the_results": {"notes": ["Without the coupling, neither edge is a threefold level that lies clear of the other bands, so no split-off energy is given.", "Spins at the valence edge: the band's two branches lie within 1 meV of each other. Near Γ they have no splitting that is linear in k, or one with a coefficient under 0.05 eV Å.", "Spins at the conduction edge: the band's two branches lie within 1 meV of each other. Near the zone-boundary point k = (0.5, 0, 0.5) they have no splitting that is linear in k, or one with a coefficient under 0.05 eV Å. The fit gives about 0.008, which is too small to be resolved here.", "The remaining notes are on the crystal's structure and ground state.", "One structure of this formula that might lie lower, SiC (a second form in space group R3m, with 98 atoms in its primitive cell), went uncalculated, so the energy above the hull may be too low."]}, "run_times": {"this_property": ["r²SCAN+SOC single point with band energies (34 atoms, 64 k-points, with a search for the band edges over many further k-points): 84 s on 16 vCPUs (AMD EPYC)."]}}